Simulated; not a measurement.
{"formula": "CsTiO(AsO4)", "space_group": "Pna2_1", "property": "refractive index and optical absorption", "method": {"name": "r²SCAN by independent particles, moved to HSE06's gap, without excitons, local fields, phonons or spin–orbit coupling", "program": "dft", "known_error": "In our tests on 54 crystals with direct gaps over 1.2 eV, it missed the refractive index measured below the gap by 3% on average, while Abbe numbers were about a quarter too high, and absorption near the edge was often only half the measured."}, "notes": ["The onsets share the error of HSE06's gap. In our tests on 35 oxides of early transition metals to which it gave over 4 eV, HSE06's gap was always wider than the measured one, mostly an edge of absorption, by 1.0 eV on average.", "The remaining notes are on the crystal's structure and ground state.", "In a wide-gap oxide of Ti, V, Nb, Ta, Mo or W, the gap in r²SCAN is typically 0 to 15% below the measured edge of absorption, by our tests."], "structure": {"cell": {"a": 13.499, "b": 6.885, "c": 10.691}, "sites": [["Cs", "4a", 0.1111, 0.1961, 0], ["Cs", "4a", 0.1139, 0.7862, 0.2426], ["Ti", "4a", 0.1294, 0.502, 0.5869], ["Ti", "4a", 0.2517, 0.2613, 0.3372], ["As", "4a", -0.0002, 0.6709, 0.8327], ["As", "4a", 0.1774, 0.0042, 0.5804], ["O", "4a", 0.0156, 0.4809, 0.4528], ["O", "4a", 0.015, 0.5402, 0.7001], ["O", "4a", 0.1038, 0.1947, 0.3088], ["O", "4a", 0.1012, 0.8125, 0.8563], ["O", "4a", 0.1102, 0.2034, 0.6169], ["O", "4a", 0.1122, 0.804, 0.5416], ["O", "4a", 0.2165, 0.4403, 0.4541], ["O", "4a", 0.217, 0.5648, 0.7024], ["O", "4a", 0.2465, 0.4546, 0.2023], ["O", "4a", 0.2449, 0.5492, 0.9583]], "relaxed_in": "r²SCAN", "starting_structure": "a measured one from the Crystallography Open Database"}, "values": {"refractive_index_at_long_wavelengths": 1.89, "electronic_permittivity": 3.56, "refractive_index_at_589_nm": 1.93, "refractive_index_at_589_nm_by_polarisation": {"along a": 1.91, "along b": 1.91, "along c": 1.97}, "birefringence_at_long_wavelengths": 0.054, "birefringence_at_589_nm": 0.064, "abbe_number": 27, "onset_of_direct_absorption_at_1_per_μm_eV": 4.74, "onset_above_band_gap_eV": 0.0, "onset_of_direct_absorption_at_10_per_μm_eV": 4.79, "direct_absorption_at_589_nm_per_μm": 0, "efficiency_of_an_ideal_solar_cell_0.5_μm_thick_by_direct_absorption_percent": 0.0}, "measured": ["The measured birefringence is 0.07, for light of 1,064 nm (quoted by Zhou et al., Light: Science & Applications, 2023).", "Measured: refractive index 1.8795 (at 633 nm, least principal value).", "Measured: refractive index 1.9519 (single crystal, at 660 nm, greatest principal value, 298 K).", "Measured: refractive index 1.859 (single crystal, at 1320 nm, middle principal value, 298 K).", "Measured: refractive index 1.8947 (at 633 nm, middle principal value).", "Measured: refractive index 1.915 (single crystal, at 1320 nm, greatest principal value, 298 K).", "Measured: refractive index 1.8939 (single crystal, at 660 nm, middle principal value, 298 K).", "Measured: size of the birefringence 0.07 (at 1064 nm)."], "ground_state": {"method": "r²SCAN", "program": "dft", "energy_above_hull_meV_per_atom": 0, "magnetic_order": "none"}, "notes_on_the_results": {"notes": ["Every transition is moved up by 1.19 eV, which makes the least direct gap 4.73 eV, as in HSE06. That is also its band gap.", "The transition across r²SCAN's least direct gap, at Γ, is weak: its Kane energy 2|p|²/m is 0.42 eV, as a mean over polarisations (0.00 along a, 0.00 along b and 1.2 along c). The first transition at that point whose mean Kane energy is 1 eV or more lies 0.52 eV higher. But absorption is strong just above that gap, so the transition across the least direct gap doesn't describe the edge.", "Some polarisation reaches 1 per μm at 4.73 eV, and at 4.84 eV all of them do, a spread of 0.11 eV. By axis, it is first reached at 4.84 eV along a, 4.75 eV along b and 4.73 eV along c.", "Up to 12 eV, the mean ε₂, smoothed by 0.1 eV, has peaks of 3.8 at 5.5 eV and 2.6 at 8.5 eV."]}, "run_times": {"this_property": ["HSE06 single point with band energies (64 atoms, 8 k-points, bands at 5 k-points): 2.5 min on 32 vCPUs (Intel Xeon).", "r²SCAN single point with independent-particle optics (64 atoms, 24 k-points, 508 bands, k·p interpolation between the k-points): 6.0 min on 16 vCPUs (Intel Xeon).", "r²SCAN single point with independent-particle optics (64 atoms, 24 k-points, 1 k-point for the optics, 154 empty bands): 73 s on 16 vCPUs (AMD EPYC).", "Together these used 3.3 vCPU-hours."]}}